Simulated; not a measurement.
{"formula": "La4SiSbSe2", "space_group": "P2/m", "property": "electric field gradients and quadrupole couplings", "method": {"name": "r²SCAN+rVV10", "program": "dft", "known_error": "In our tests on 74 crystals, 83 quadrupole couplings of various elements lay typically 10% from the measured ones, and within 25% four times in five, though small ones can be far off."}, "notes": ["The gradients are for atoms at rest. Vzz is the tensor's principal value of largest size. A coupling is the size of eQVzz/h, for the isotope's tabulated quadrupole moment Q (Stone, IAEA, INDC(NDS)-0833, 2021). A site's number counts its element's sites in the structure's order.", "Spin–orbit coupling is left out, which can move the gradients at and beside Sb. In our tests it moved some heavy elements' by next to nothing, and Bi's in Bi₂Se₃ by over half."], "caution": "Some of these results are doubtful; see the notes after them.", "structure": {"cell": {"a": 7.61, "b": 4.427, "c": 7.702, "beta": 109.49}, "sites": [["La", "2m", 0.2503, 0, 0.7608], ["La", "2n", 0.2442, 0.5, 0.2387], ["Si", "1a", 0, 0, 0], ["Sb", "1f", 0, 0.5, 0.5], ["Se", "1e", 0.5, 0.5, 0], ["Se", "1g", 0.5, 0, 0.5]], "relaxed_in": "r²SCAN+rVV10", "starting_structure": "a calculated one from the Alexandria database"}, "values": {"sites": {"La1": {"Vzz_1e21_V_per_m2": -1.32, "asymmetry": 0.92, "isotope": "139La", "quadrupole_coupling_size_MHz": 6.57, "highest_NQR_line_MHz": 1.28}, "La2": {"Vzz_1e21_V_per_m2": 1.44, "asymmetry": 0.48, "isotope": "139La", "quadrupole_coupling_size_MHz": 7.18, "highest_NQR_line_MHz": 1.5}, "Si": {"Vzz_1e21_V_per_m2": 0.3, "asymmetry": 0.66}, "Sb": {"Vzz_1e21_V_per_m2": 2.12, "asymmetry": 0.74, "Vzz_axis": "at 52° to its shortest bond (to La)", "isotope": "121Sb", "quadrupole_coupling_size_MHz": 27.9, "highest_NQR_line_MHz": 7.71}, "Se1": {"Vzz_1e21_V_per_m2": -2.2, "asymmetry": 0.32}, "Se2": {"Vzz_1e21_V_per_m2": -2.58, "asymmetry": 0.54}}}, "ground_state": {"method": "r²SCAN+rVV10", "program": "dft", "energy_above_hull_meV_per_atom": 32, "magnetic_order": "none"}, "notes_on_the_results": {"notes": ["By Löwdin's projections, Sb's p orbital along the axis of Vzz holds 1.30 electrons, and the two across it 1.28 each on average. These counts move charge from anions to cations, so they compare only between sites with like neighbours, and to about 0.03 electron. In our tests an imbalance of under 0.2 electron followed the gradient poorly.", "At La1, La2, Si, Se1 and Se2, a coarser mesh of k-points may change the gradient by up to a quarter, or by 0.04 × 10²¹ V/m² where it is small.", "Where the asymmetry is near 1, Vzz's sign and axis say little."]}, "run_times": {"this_property": ["r²SCAN+rVV10 single point with electric field gradients, 2 runs (8 atoms): 23 s (768 k-points) and 48 s (1,764 k-points) on 16 vCPUs (AMD EPYC).", "r²SCAN+rVV10 single point (8 atoms, 384 k-points): 18 s on 16 vCPUs (AMD EPYC).", "Together these used 24 vCPU-minutes."]}}